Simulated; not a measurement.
{"formula": "YCuZnIn", "space_group": "F-43m", "property": "orbital make-up of the electronic states", "method": {"name": "r²SCAN, with Löwdin's projections of the states", "program": "our DFT code", "known_error": "In our tests on 61 crystals, our DFT code and VASP agreed within 0.05 eV on a centre and 1 point on a share nine times in ten, but another choice of orbitals often changes a share by 10 to 60% of itself, and typically moves a centre by 0.1 eV, or by 0.3 for an early metal's d and 0.7 for a metal's p."}, "notes": ["Our DFT code projects the states on free atoms' orbitals, made orthogonal by Löwdin's method, and our own script averages over energy, so counts and shares are approximate.", "A shell's centre is the mean energy of the middle 80% of its filled states, over all its element's atoms, and its marks are the means around their 10% and 90% points. Its count includes its share of the bonds, so a formally empty shell has one too.", "In our tests against measurement (in arXiv:1505.05245 and arXiv:2007.11150), r²SCAN put the d states of Zn and Cd 1.6 to 3.2 eV too high.", "Energies are from the Fermi level, and states are counted down to −12 eV, or −17 for Y 4d, Zn 3d, In 5s and In 5p. A shell may have gaps between its marks, so its centre is a mean and needn't be a level. Weight in a distant band can pull a mark far out, and the centre too.", "Densities of states are of both spins, and are converged to about 5%, except beside narrow peaks and in dips. Those at the Fermi level are averaged over about 0.1 eV, so beside a steep edge they take in its tail.", "The rest of the states lies in shells that aren't named, such as most elements' outer s, or in no orbital, as between the atoms. Most metals' empty p shells aren't projected on, so their neighbours' counts and shares take in part of that weight.", "The d shell of Y is wide enough to take in part of the neighbours' states, so its weight in the filled states and at the Fermi level can be too high.", "These states are calculated without spin–orbit coupling, which would split In 5p."], "structure": {"cell": {"a": 6.686}, "sites": [["Y", "4a", 0, 0, 0], ["Cu", "4c", 0.25, 0.25, 0.25], ["Zn", "4d", 0.75, 0.75, 0.75], ["In", "4b", 0.5, 0.5, 0.5]], "relaxed_in": "r²SCAN", "starting_structure": "a calculated one from the Open Quantum Materials Database"}, "values": {"filled_shells": {"Y 4d": {"electrons_per_atom": 2.7, "centre_eV": -2.73, "lower_mark_eV": -6.4, "upper_mark_eV": -0.6}, "Cu 3d": {"electrons_per_atom": 9.7, "centre_eV": -3.39, "lower_mark_eV": -3.9, "upper_mark_eV": -2.7}, "Zn 3d": {"electrons_per_atom": 9.9, "centre_eV": -8.04, "lower_mark_eV": -8.2, "upper_mark_eV": -7.9}, "In 5s": {"electrons_per_atom": 1.2, "centre_eV": -6.68, "lower_mark_eV": -8.6, "upper_mark_eV": -3.0}, "In 5p": {"electrons_per_atom": 2.9, "centre_eV": -3.14, "lower_mark_eV": -6.3, "upper_mark_eV": -1.0}}, "states_at_the_fermi_level_per_eV_per_atom": 0.26, "mean_states_per_eV_per_atom_in_ranges_from_the_fermi_level": {"−1.5 to 0 eV": 0.31, "−0.3 to 0 eV": 0.24, "0 to 0.3 eV": 0.3, "0 to 1.5 eV": 0.35}, "shares_at_the_fermi_level_percent": {"Y 4d": 48, "In 5p": 21, "Cu 3d": 5, "In 5s": 1, "Zn 3d": 1, "the rest": 24}, "states_at_the_fermi_level_per_eV_per_atom_of_its_element": {"Y 4d": 0.49, "Cu 3d": 0.05, "Zn 3d": 0.007, "In 5s": 0.014, "In 5p": 0.22}}, "ground_state": {"method": "r²SCAN", "program": "our DFT code", "energy_above_hull_meV_per_atom": 93, "magnetic_order": "none"}, "notes_on_the_results": {"notes": ["Within 1.5 eV of the Fermi level the density of states, per eV and atom and averaged over about 0.1 eV, is highest (0.63) at the lower end of that range. Within 1.5 eV of the Fermi level it is lowest (0.15) at +0.75 eV."]}, "run_times": {"this_property": ["Our DFT code, r²SCAN single point with density of states (4 atoms, 9×9×9 k-mesh, 17×17×17 k-mesh for the density of states): 20 s on 4 vCPUs (AMD EPYC)."]}}